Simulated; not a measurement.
{"formula": "TiAu", "space_group": "P4/nmm", "property": "cell", "units": {"volume": "Å³ per atom", "a": "Å", "c": "Å"}, "notes": ["A calculated cell leaves out zero-point and thermal expansion, unless its method names them.", "The starting structure is a calculated one from the Materials Project, with 4 atoms in the primitive cell.", "A method without structure_from relaxed the crystal itself. Its time sums all of its runs on this crystal, with any search of magnetic orders. A method with structure_from starts from that ground state, whose runs its time leaves out, and so does one with relaxed_again_from, which then relaxes the crystal by its own method. Runs on elements and free atoms, which many crystals share, are mostly left out too. Machines differ, so like runs' times can differ severalfold. K-points are counted before symmetry."], "calculated": {"learned potentials": [{"method": "MACE-MPA-0 (a learned potential that was trained on PBE), at its own relaxed structure and not DFT's", "program": "UPET 0.3.1; MACE 0.3.16; ASE 3.30", "calculation": "a look by learned potentials", "values": {"volume": 16.84}, "vCPU_hours": 0.32, "longest_run": "The learned potentials MACE-MPA-0, PET-MAD, PET-OMat and PET-OMATPES, relaxation in each (2 atoms): 41 s on 4 vCPUs (AMD EPYC)", "time_is_shared_with": ["PET-MAD", "PET-OMATPES", "PET-OMat"]}, {"method": "PET-MAD (a learned potential that was trained on r²SCAN), at its own relaxed structure and not DFT's", "program": "UPET 0.3.1; MACE 0.3.16; ASE 3.30", "calculation": "a look by learned potentials", "values": {"volume": 16.91}, "vCPU_hours": 0.32, "longest_run": "The learned potentials MACE-MPA-0, PET-MAD, PET-OMat and PET-OMATPES, relaxation in each (2 atoms): 41 s on 4 vCPUs (AMD EPYC)", "time_is_shared_with": ["PET-OMATPES", "PET-OMat", "MACE-MPA-0"]}, {"method": "PET-OMat (a learned potential that was trained on PBE), at its own relaxed structure and not DFT's", "program": "UPET 0.3.1; MACE 0.3.16; ASE 3.30", "calculation": "a look by learned potentials", "values": {"volume": 17.12}, "vCPU_hours": 0.32, "longest_run": "The learned potentials MACE-MPA-0, PET-MAD, PET-OMat and PET-OMATPES, relaxation in each (2 atoms): 41 s on 4 vCPUs (AMD EPYC)", "time_is_shared_with": ["PET-MAD", "PET-OMATPES", "MACE-MPA-0"]}, {"method": "PET-OMATPES (a learned potential that was trained on r²SCAN), at its own relaxed structure and not DFT's", "program": "UPET 0.3.1; MACE 0.3.16; ASE 3.30", "calculation": "a look by learned potentials", "values": {"volume": 16.81}, "vCPU_hours": 0.32, "longest_run": "The learned potentials MACE-MPA-0, PET-MAD, PET-OMat and PET-OMATPES, relaxation in each (2 atoms): 41 s on 4 vCPUs (AMD EPYC)", "time_is_shared_with": ["PET-MAD", "PET-OMat", "MACE-MPA-0"]}], "the local density approximation": [{"method": "LDA", "program": "our DFT code", "values": {"volume": 15.98, "a": 3.28, "c": 5.942}, "vCPU_hours": 0.1, "longest_run": "Our DFT code, LDA relaxation (4 atoms, 3,136 k-points, 6 steps): 30 s on 4 vCPUs (AMD EPYC)"}], "GGAs": [{"method": "AM05", "program": "VASP 6.6.1", "values": {"volume": 16.38, "a": 3.303, "c": 6.007}}, {"method": "BLYP", "program": "our DFT code", "values": {"volume": 18.08, "a": 3.407, "c": 6.23}, "vCPU_hours": 0.097, "longest_run": "Our DFT code, BLYP relaxation (4 atoms, 2,800 k-points, 5 steps): 27 s on 4 vCPUs (AMD EPYC)"}, {"method": "PBE", "program": "VASP 6.6.1", "values": {"volume": 17.15, "a": 3.35, "c": 6.112}}, {"method": "PBE", "program": "our DFT code", "values": {"volume": 17.15, "a": 3.35, "c": 6.114}, "vCPU_hours": 0.12, "longest_run": "Our DFT code, PBE relaxation (4 atoms, 3,072 k-points, 5 steps): 47 s on 4 vCPUs (Intel Xeon)"}, {"method": "PBEsol", "program": "our DFT code", "values": {"volume": 16.43, "a": 3.306, "c": 6.011}, "vCPU_hours": 0.1, "longest_run": "Our DFT code, PBEsol relaxation (4 atoms, 3,150 k-points, 6 steps): 52 s on 4 vCPUs (Intel Xeon)"}, {"method": "PBEsol", "program": "VASP 6.6.1", "values": {"volume": 16.42, "a": 3.307, "c": 6.007}}, {"method": "revPBE", "program": "our DFT code", "values": {"volume": 17.47, "a": 3.369, "c": 6.158}, "vCPU_hours": 0.078, "longest_run": "Our DFT code, revPBE relaxation (4 atoms, 3,072 k-points, 6 steps): 33 s on 4 vCPUs (AMD EPYC)"}, {"method": "RPBE", "program": "our DFT code", "values": {"volume": 17.6, "a": 3.376, "c": 6.175}, "vCPU_hours": 0.14, "longest_run": "Our DFT code, RPBE relaxation (4 atoms, 3,072 k-points, 6 steps): 65 s on 4 vCPUs (Intel Xeon)"}], "GGAs with dispersion forces": [{"method": "BEEF-vdW", "program": "VASP 6.6.1", "values": {"volume": 17.42, "a": 3.351, "c": 6.203}}, {"method": "optB86b-vdW", "program": "VASP 6.6.1", "values": {"volume": 16.73, "a": 3.325, "c": 6.054}}, {"method": "optB88-vdW", "program": "VASP 6.6.1", "values": {"volume": 17.06, "a": 3.346, "c": 6.096}}, {"method": "PBE+D3", "program": "our DFT code", "values": {"volume": 16.44, "a": 3.302, "c": 6.032}, "vCPU_hours": 0.069, "longest_run": "Our DFT code, PBE+D3 single point with band energies (4 atoms, 648 k-points, bands at 288 k-points): 18 s on 4 vCPUs (Intel Xeon)"}, {"method": "rev-vdW-DF2", "program": "VASP 6.6.1", "values": {"volume": 16.79, "a": 3.329, "c": 6.059}}, {"method": "revPBE+D3", "program": "our DFT code", "values": {"volume": 16.1, "a": 3.277, "c": 5.996}, "vCPU_hours": 0.11, "longest_run": "Our DFT code, revPBE+D3 relaxation (4 atoms, 3,136 k-points, 6 steps): 26 s on 4 vCPUs (AMD EPYC)"}, {"method": "rVV10", "program": "VASP 6.6.1", "values": {"volume": 17.48, "a": 3.364, "c": 6.18}}, {"method": "vdW-DF-cx", "program": "VASP 6.6.1", "values": {"volume": 16.5, "a": 3.311, "c": 6.022}}, {"method": "vdW-DF2", "program": "VASP 6.6.1", "values": {"volume": 18.64, "a": 3.422, "c": 6.368}}, {"method": "vdW-DF3-opt2", "program": "VASP 6.6.1", "values": {"volume": 16.72, "a": 3.325, "c": 6.05}}], "meta-GGAs": [{"method": "LAK", "program": "VASP 6.6.1", "values": {"volume": 17.61, "a": 3.356, "c": 6.254}}, {"method": "MS2", "program": "VASP 6.6.1", "values": {"volume": 16.52, "a": 3.307, "c": 6.044}}, {"method": "OFR2", "program": "VASP 6.6.1", "values": {"volume": 16.54, "a": 3.31, "c": 6.038}}, {"method": "revTPSS", "program": "VASP 6.6.1", "values": {"volume": 16.5, "a": 3.306, "c": 6.041}}, {"method": "r²SCAN", "program": "our DFT code", "values": {"volume": 16.83, "a": 3.326, "c": 6.085}, "vCPU_hours": 0.082, "longest_run": "Our DFT code, r²SCAN relaxation (4 atoms, 3,150 k-points, 6 steps): 10 s on 16 vCPUs (AMD EPYC)"}, {"method": "r²SCAN", "program": "VASP 6.6.1", "values": {"volume": 16.83, "a": 3.327, "c": 6.083}}, {"method": "r²SCAN", "program": "ABINIT 10.8.3", "values": {"volume": 16.92, "a": 3.332, "c": 6.097}}, {"method": "r²SCAN+D3", "program": "our DFT code", "values": {"volume": 16.52, "a": 3.305, "c": 6.049}, "vCPU_hours": 0.073, "longest_run": "Our DFT code, r²SCAN+D3 relaxation (4 atoms, 512 k-points, 6 steps): 8 s on 4 vCPUs (AMD EPYC)"}, {"method": "r²SCAN+D4", "program": "our DFT code", "values": {"volume": 16.7, "a": 3.318, "c": 6.067}, "vCPU_hours": 0.11, "longest_run": "Our DFT code, r²SCAN+D4 single point with band energies (4 atoms, 648 k-points, bands at 288 k-points): 16 s on 4 vCPUs (Intel Xeon)"}, {"method": "r²SCAN+rVV10", "program": "our DFT code", "values": {"volume": 16.63, "a": 3.313, "c": 6.06}, "vCPU_hours": 0.15, "longest_run": "Our DFT code, r²SCAN+rVV10 single point with density of states (4 atoms, 2,250 k-points): 24 s on 4 vCPUs (Intel Xeon)"}, {"method": "r²SCAN-L", "program": "VASP 6.6.1", "values": {"volume": 17.09, "a": 3.334, "c": 6.149}}, {"method": "SCAN", "program": "VASP 6.6.1", "values": {"volume": 16.54, "a": 3.328, "c": 5.972}}], "hybrid functionals": [{"method": "B3LYP", "program": "our DFT code", "values": {"volume": 17.45, "a": 3.334, "c": 6.279}, "vCPU_hours": 4.4, "longest_run": "Our DFT code, B3LYP single point (4 atoms, 432 k-points, spin-polarised): 8.7 min on 16 vCPUs (Intel Xeon)"}, {"method": "HSE06", "program": "our DFT code", "values": {"volume": 16.71, "a": 3.289, "c": 6.178}, "vCPU_hours": 4.2, "longest_run": "Our DFT code, HSE06 relaxation (4 atoms, 432 k-points, 8 steps): 7.2 min on 16 vCPUs (Intel Xeon)"}, {"method": "HSE06", "program": "VASP 6.6.1", "values": {"volume": 16.68, "a": 3.272, "c": 6.229}}, {"method": "HSE06+D3", "program": "our DFT code", "values": {"volume": 15.85, "a": 3.233, "c": 6.063}, "vCPU_hours": 2.7, "longest_run": "Our DFT code, HSE06+D3 relaxation (4 atoms, 432 k-points, 6 steps): 4.8 min on 16 vCPUs (AMD EPYC)"}, {"method": "HSEsol", "program": "our DFT code", "values": {"volume": 16.26, "a": 3.265, "c": 6.101}, "vCPU_hours": 2.5, "longest_run": "Our DFT code, HSEsol single point (4 atoms, 432 k-points, spin-polarised): 3.7 min on 16 vCPUs (Intel Xeon)"}, {"method": "PBE0", "program": "our DFT code", "values": {"volume": 16.7, "a": 3.288, "c": 6.176}, "vCPU_hours": 6.3, "longest_run": "Our DFT code, PBE0 single point (4 atoms, 432 k-points, spin-polarised): 7.1 min on 16 vCPUs (Intel Xeon)"}, {"method": "r²SCAN0", "program": "our DFT code", "values": {"volume": 16.55, "a": 3.282, "c": 6.146}, "vCPU_hours": 4.1, "longest_run": "Our DFT code, r²SCAN0 single point (4 atoms, 432 k-points, spin-polarised): 8.4 min on 16 vCPUs (Intel Xeon)"}, {"method": "r²SCANh", "program": "our DFT code", "values": {"volume": 16.72, "a": 3.307, "c": 6.113}, "vCPU_hours": 2.8, "longest_run": "Our DFT code, r²SCANh relaxation (4 atoms, 432 k-points, 5 steps): 3.5 min on 16 vCPUs (Intel Xeon)"}]}}